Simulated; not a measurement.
{"formula": "Li3Ca2IrO6", "space_group": "C2/m", "property": "effective masses", "method": {"name": "r²SCAN without spin–orbit coupling or phonons, as the bare bands' conductivity masses, averaged over each edge's carriers at 300 K", "program": "The DFT code and BoltzTraP2 26.3.1"}, "notes": ["A carrier's mass is the harmonic mean over directions.", "The distance to the next band is the least at one k-point, among the states within 0.1 eV of the edge.", "The masses are averaged over magnetic domains.", "A density-of-states mass is that of one band with both spins which would hold as many carriers.", "Spin–orbit coupling on its heavy atoms can change the masses markedly.", "The moments are held in their order, which a real crystal may have lost at 300 K. Another order, even of nearly the same energy, can halve or double a heavy mass.", "Coordinates of k are in the reciprocal axes of the conventional cell.", "The remaining notes are on the crystal's structure and ground state.", "The magnetic orders were compared without spin–orbit coupling, which is strong on Ir, and can change which is lowest.", "r²SCAN can choose the wrong magnetic order, or give one to a crystal that really has none."], "caution": "Some of these results are doubtful; see the notes after them.", "structure": {"cell": {"a": 5.462, "b": 9.933, "c": 5.22, "beta": 108.15}, "sites": [["Li", "2a", 0, 0, 0], ["Li", "4g", 0, 0.3769, 0], ["Ca", "4h", 0, 0.1682, 0.5], ["Ir", "2d", 0, 0.5, 0.5], ["O", "4i", 0.2676, 0, 0.7376], ["O", "8j", 0.2102, 0.3587, 0.7382]], "relaxed_in": "r²SCAN", "starting_structure": "a guess, made by putting other elements into a structure that a learned potential had relaxed, and scaling its cell"}, "values": {"electron_mass_mₑ": 8.4, "electron_masses_by_direction_mₑ": {"at 5° from the normal to the ab plane": 7.3, "along b": 7.3, "at 5° from a": 12}, "electron_density_of_states_mass_mₑ": 7.5, "effective_density_of_conduction_states_at_300_K_per_cm3": 5.2e+20, "conduction_bottom_at": "zone-boundary point k = (0, 1, 0)", "distance_to_the_next_conduction_band_of_its_spin_eV": 0.02, "distance_to_the_conduction_bottom_of_the_other_spin_eV": 2.43, "hole_mass_mₑ": 14, "hole_masses_by_direction_mₑ": {"at 5° from [10−1]": 12, "at 2° from [101]": 14, "along b": 15}, "hole_density_of_states_mass_mₑ": 11, "effective_density_of_valence_states_at_300_K_per_cm3": 8.6e+20, "valence_top_at": "near k = (0.21, 0.2, 0.22)", "distance_to_the_next_valence_band_of_its_spin_eV": 1.4, "distance_to_the_valence_top_of_the_other_spin_eV": 0.3}, "ground_state": {"method": "r²SCAN", "program": "dft", "energy_above_hull_meV_per_atom": 49, "magnetic_order": "ferromagnetic", "kind_of_order_is_decided_in_this_method": false}, "notes_on_the_results": {"notes": ["The gap of these bands, 0.47 eV, is well under HSE06's, 1.75, but HSE06 can overstate the gaps of such compounds, so either may be the nearer.", "The real crystal may be a metal, without these band edges.", "The remaining notes are on the crystal's structure and ground state.", "The magnetic order is undecided, since an order that lay near or below parallel spins in rougher runs has no final run on this structure.", "A distortion to a lower symmetry strains the crystal by up to 0.7% and shifts atoms by up to 0.05 Å, which is averaged out in the structure that is given.", "Without a U, the gap in r²SCAN of a compound with moments on an open d shell can be several times too narrow.", "By the formula's charges, its Ir has four 5d electrons, and in an octahedron spin–orbit coupling usually leaves such an ion with no moment (J = 0). So the real crystal may well have no moments on Ir, and no order of them. In our tests K₂OsBr₆ and Ba₂YIrO₆ kept their moments even with the coupling, though both are really non-magnetic (Warzanowski et al., doi:10.1103/PhysRevB.108.125120, 2023; and Hammerath et al., arXiv:1707.06027, 2017)."], "on_the_method": {"known_error": "We have no test on magnets or on bands as narrow as its electrons' and holes', whose masses depend strongly on the functional, and whose real carriers often hop as small polarons."}}, "run_times": {"this_property": ["r²SCAN single point with band energies, 6 runs (12 atoms, 7×7×7 k-mesh, spin-polarised): from 11 s (bands at 320 k-points) to 36 s (bands at 197 k-points) on 16 vCPUs, summing to 2.2 min.", "BoltzTraP2, band interpolation and Boltzmann transport (12 atoms, 4 bands, 490 irreducible k-points): 15 s on 4 vCPUs (AMD EPYC).", "Together these used 36 vCPU-minutes."]}}